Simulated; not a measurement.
{"formula": "Y2Zr3Zn2", "space_group": "R3m", "property": "surface energy and work function", "of": {"face": "(0 0 0 1)", "terminations": ["Y, with 2 Zr at 1.74 Å beneath it as cut", "Zn, with Y at 0.99 Å beneath it as cut"]}, "method": {"name": "r²SCAN on a slab", "program": "dft", "known_error": "In our r²SCAN tests, work functions were 0.2 eV too low on average and up to 0.7 (37 faces of 16 crystals), and five elements' mean surface energies within 21% of measurement; compounds' are untested."}, "notes": ["The surface stress is rough: in our test on one face of a metal, it went from 0.8 to 1.9 N/m with the mesh and the thickness.", "The cut breaks 18.6 Y–Zn (2.97 to 3.13 Å), 14.0 Y–Y (3.63 Å) and 4.7 Zr–Zn (2.99 Å) bonds per nm², for the two new faces together.", "The slab's two sides differ, so its energy and stress are their means, and any pair of numbers is in the order of the terminations.", "The slab is bare and stoichiometric. A learned potential (PET-OMat) chose its cut and starting positions, from which r²SCAN relaxed it, with its middle held. A reconstruction may have been missed, and no other thickness was tried."], "structure": {"cell": {"a": 4.982, "c": 22.344}, "sites": [["Y", "3a", 0, 0, 0], ["Y", "3a", 0, 0, 0.4324], ["Zr", "3a", 0, 0, 0.1753], ["Zr", "3a", 0, 0, 0.5791], ["Zr", "3a", 0, 0, 0.8448], ["Zn", "3a", 0, 0, 0.2993], ["Zn", "3a", 0, 0, 0.7108]], "relaxed_in": "r²SCAN", "starting_structure": "a calculated one from the Open Quantum Materials Database", "slab": {"atoms": 14, "thickness_A": 14.9, "surface_cell": {"a": 4.98, "b": 4.98, "gamma": 120.0}}}, "values": {"mean_surface_energy_J_per_m2": 1.28, "work_function_eV": [2.77, 3.74], "mean_tensile_surface_stress_averaged_over_directions_N_per_m": 0.6, "outer_atoms_move_out_from_slab_middle_A": [{"Y": -0.02}, {"Zn": -0.31}]}, "ground_state": {"method": "r²SCAN", "program": "dft", "energy_above_hull_meV_per_atom": 50, "magnetic_order": "none"}, "notes_on_the_results": {"notes": ["Another cut of this face gives 1.32 J/m², as the mean of its two sides."]}, "run_times": {"this_property": ["The learned potential PET-OMat, first guess at the structure, which DFT may not use (7 atoms): 8 s on 4 vCPUs (Intel Xeon).", "The learned potential PET-OMat, screening and relaxations of candidate slabs, 3 runs (at most 112 atoms): from 46 s (1 face) to 3.6 min (14 faces) on 16 vCPUs (AMD EPYC), summing to 5.3 min.", "r²SCAN relaxation in a fixed cell, 6 runs (cell with vacuum): from 18 s (14 atoms, 64 k-points, 4 steps) to 5.2 min (56 atoms, 20 k-points, 7 steps) on 16 vCPUs (Intel Xeon), summing to 15 min.", "r²SCAN single point, 3 runs: from 51 s (14 atoms, 121 k-points, cell with vacuum) to 3.4 min (7 atoms, 1,309 k-points) on 4 vCPUs (Intel Xeon), summing to 5.8 min.", "r²SCAN single point, 8 runs: from 38 s (28 atoms, 77 k-points, cell with vacuum) to 6.9 min (56 atoms, 42 k-points, cell with vacuum) on 16 vCPUs, summing to 20 min.", "Together these used 11 vCPU-hours.", "These runs were for 6 cuts of its faces together."]}}